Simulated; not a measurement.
{"formula": "Ca3AsBr3", "space_group": "Pm-3m", "property": "electronic permittivity and Born charges", "method": {"name": "HSE06 perturbation theory, with the ions held, on the structure from r²SCAN+rVV10", "program": "dft", "known_error": "In our tests of HSE06 on 19 crystals without moments, the electronic permittivity was typically 2% from the measured one, and at worst 35% too low."}, "notes": ["The indices and the reflectance, at normal incidence, hold well below the gap and above the vibrations, and the polarisability is by Clausius and Mossotti's relation.", "Tensors have x along a and y in the plane of a and b, and a Born tensor is that of the atom at its site's listed position, with a row for each direction of the field.", "The structure's stability wasn't tested in HSE06.", "The remaining notes are on the crystal's structure and ground state.", "The gap in r²SCAN+rVV10 is typically 20 to 30% too narrow, by our tests."], "structure": {"cell": {"a": 5.889}, "sites": [["Ca", "3c", 0, 0.5, 0.5], ["As", "1b", 0.5, 0.5, 0.5], ["Br", "3d", 0.5, 0, 0]], "relaxed_in": "r²SCAN+rVV10", "starting_structure": "a calculated one from the Materials Project"}, "values": {"electronic_permittivity": 4.38, "refractive_index": 2.09, "principal_refractive_indices": [2.093, 2.093, 2.093], "birefringence": 0.0, "reflectance_below_the_gap": 0.125, "electronic_polarisability_Å3_per_formula_unit": 25.8, "electronic_permittivity_tensor": [[4.38, 0, 0], [0, 4.38, 0], [0, 0, 4.38]], "born_charges_e": [{"site": "Ca", "mean": 2.31, "tensor": [[2.77, 0, 0], [0, 2.08, 0], [0, 0, 2.08]]}, {"site": "As", "mean": -2.79}, {"site": "Br", "mean": -1.38, "tensor": [[-0.48, 0, 0], [0, -1.83, 0], [0, 0, -1.83]]}]}, "ground_state": {"method": "r²SCAN+rVV10", "program": "dft", "energy_above_hull_meV_per_atom": 0, "magnetic_order": "none"}, "run_times": {"this_property": ["HSE06 single point (7 atoms, 3×3×3 k-mesh): 7 s on 16 vCPUs (AMD EPYC).", "HSE06 DFPT permittivity and Born charges with their ground state (7 atoms, 3×3×3 k-mesh, 4×4×4 k-mesh for the field's response in a reduced basis, 8×8×8 k-mesh for the sum of the electric susceptibility, 2×2×2 k-mesh for the exact exchange in that response): 5.4 min on 16 vCPUs (AMD EPYC).", "Together these used 89 vCPU-minutes."]}}